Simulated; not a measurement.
{"title": "CH₃* + H* → CH₂* + H₂(g), at an atom of a step's edge and a top atom bonded to it (Si–CH₃ and C–H) on otherwise H-covered 4H-SiC(000-1) with bilayer steps", "sort": "elimination from an adsorbed fragment", "process": "epitaxy on 4H-SiC from the vapour, or its doping, pretreatment or contamination", "equation": "CH₃* + H* → CH₂* + H₂(g)", "surface": "H-covered 4H-SiC(000-1) with bilayer steps: the face that ends in C, with a strip of the top bilayer, four zigzag chains wide, that runs along ⟨11-20⟩ and repeats every eight. The slab is two atomic layers thinner between the strips. The site is at the edge that ends in atoms with one dangling bond each. At the other edge, a top atom of Si is bonded to the lower terrace, and one of C bears two H. The terraces are far narrower than an off-axis wafer's, and only one of the polytype's two sorts of bilayer is on top. Each dangling bond bears H, except at the reacting site. The site is an atom of a step's edge and a top atom bonded to it (Si and C), of which the first bears CH₃ and the second H. In the equation, * marks a group on the surface.", "series": [{"series": "elimination from an adsorbed fragment, as the site changes (reaction: CH₃* + H* → CH₂* + H₂(g); crystal: 4H-SiC; face: (000-1) with bilayer steps; cover of the other sites: H)", "what_changes": "the site", "here": "at an atom of a step's edge and a top atom bonded to it (Si–CH₃ and C–H)"}, {"series": "elimination from an adsorbed fragment, as the face changes (reaction: CH₃* + H* → CH₂* + H₂(g); crystal: 4H-SiC; cover of the other sites: H; site: an atom of a step's edge and a top atom bonded to it)", "what_changes": "the face", "here": "(000-1) with bilayer steps, at an atom of a step's edge and a top atom bonded to it (Si–CH₃ and C–H)"}, {"series": "elimination from an adsorbed fragment, as the reaction changes (crystal: 4H-SiC; face: (000-1) with bilayer steps; cover of the other sites: H; site: an atom of a step's edge and a top atom bonded to it)", "what_changes": "the reaction", "here": "CH₃* + H* → CH₂* + H₂(g), at an atom of a step's edge and a top atom bonded to it (Si–CH₃ and C–H)"}], "method": {"slab": "The slab has 6 atomic layers, and was built at the bulk's r²SCAN+rVV10 lattice constants. Its lowest two layers are held, as is the underside's ending of H. The top's reconstruction and cover were chosen, and weren't tested against others. For this record DFT relaxed all but the 96 held atoms of the slab's 235 (Si₈₀C₈₁H₇₄), in a periodic cell of 12.30 by 21.30 Å at 90° (2.62 nm²) that is 22.5 Å high.", "dft": "Plane-wave PAW DFT in our DFT code, with a cutoff of 510 eV (around which the plane waves fade out), the single k-point (0.25, 0.25), Gaussian smearing of 0.02 eV and a dipole correction. Each gas is one molecule in a box, at the same cutoff. Structures were converged on r²SCAN+rVV10's own forces, to 0.03 eV/Å unless a doubt says otherwise, by our optimiser, in which a learned potential only chooses the next point. Each energy is then a single point with a search for lower electronic states, magnetic ones included. The values in HSE06-D3(BJ), rev-vdW-DF2, RPBE and ωB97M-V are such single points on r²SCAN+rVV10's structures, and not those methods' own minima or saddles. RPBE has no dispersion term, so can put a state that dispersion binds, as it does a large adsorbed molecule, far too high.", "search": "Paths were searched with the potential PET-MAD (PET-MAD-S 1.6, learned from r²SCAN without spin), with D3(BJ) added. From 6 choices of reacting atoms it relaxed 95 poses with the bonds half made, tried to climb from 2 of them to saddles, and drove the bonds from 10 other starts, and found 10 paths, repeats included. The choices were of these sorts: the group's H leaves with the other site's H; the group's H leaves with the other site's H, and its C atom bonds to that site. 3 of the lowest paths were then tried in DFT. The record gives one that runs downhill from the gas if there is one, and otherwise the lowest, preferring those without side reactions. Each saddle has a negative curvature in DFT, and was followed down on both sides. A lower path, or another reaction altogether, may exist.", "clusters": "A value “on a cluster” is the slab's in ωB97M-V, plus the named method's less ωB97M-V's on C2H12Si3, which is cut from each structure around the reacting atoms, with H on its 7 cut bonds. A gas is its own cluster. Those runs are our DFT code's, all-electron and scalar-relativistic, with the functionals in x2c-TZVPPall with added diffuse functions, and with no counterpoise correction. CCSD(T) is on restricted Hartree–Fock orbitals, with a frozen core and frozen natural orbitals, in x2c-TZVPPall, and MP2 adds the step to x2c-QZVPPall with diffuse functions, without extrapolating. Whatever the cluster leaves out, such as most of a molecule's binding by dispersion, stays the hybrid's. As a test of the cut, the change from r²SCAN+rVV10 to ωB97M-V in the reaction energy differs by 0.03 eV between cluster and slab, or 1% of that value.", "zero_point_terms": "They are harmonic, from the vibrations of 10 atoms at and around the reacting bonds, with all the others held. Each is for r²SCAN+rVV10's own states, and needn't suit a method whose value is between others."}, "known_errors": ["This sort of step hasn't been checked against measurements. Where 17 of our saddles' energies from the gas were set against experiments, mostly for small molecules on silicon and metals, r²SCAN+rVV10 was off by 0.38 eV on average (70% of their mean size), and too low in 16. On the same structures the error was 0.30 eV (55%) in rev-vdW-DF2, 0.28 eV (51%) in RPBE.", "In 94 random steps of this kind, a second search with two to four times the tries found a path more than 0.1 eV lower, or one with no barrier, in 6, where barriers averaged 1.0 eV. Six slower ones hadn't ended, and neither search can find a mechanism that wasn't among its routes.", "On our structures, mostly of non-metals, VASP's single points repeated 133 of r²SCAN+rVV10's barriers to 0.008 eV on average (1% of their mean size), and 159 reaction energies to 0.012 eV (1%). A finer k-mesh moved such values by under 0.01 eV on average (under 1%), and by 0.17 eV at most.", "Energies are electronic ones, extrapolated to no smearing, with no zero-point, thermal or entropy terms and no spin–orbit coupling. They hold for this slab and coverage, and the slab's size wasn't varied for this case."], "reacting_bonds": {"site_and_mechanism": "the group's H leaves with the other site's H, and its C atom bonds to that site", "bonds_to_form": ["H235–H231", "C232–C2"], "bonds_to_break": ["C232–H235", "C2–H231"]}, "outcome": "Two saddles were found on the path.", "values": [{"quantity": "barrier", "definition": "The energy of saddle 1 less that of the surface before the step. It's the path's largest rise from a minimum to a later saddle.", "eV": {"r²SCAN+rVV10": 4.43, "CCSD(T) on a cluster": null, "HSE06-D3(BJ)": 4.67, "rev-vdW-DF2": 4.36, "RPBE": 4.4, "ωB97M-V": 4.96}, "agreement": "The slab's 4 methods with dispersion span 0.60 eV, or 14% of r²SCAN+rVV10's value.", "zero_point_term_to_add_eV": {"r²SCAN+rVV10": -0.33}}, {"quantity": "reverse barrier", "definition": "The energy of saddle 1 less that of the path's end. It's the largest such rise on the way back from the path's end.", "eV": {"r²SCAN+rVV10": 1.2, "CCSD(T) on a cluster": null, "HSE06-D3(BJ)": 1.41, "rev-vdW-DF2": 1.35, "RPBE": 1.46, "ωB97M-V": 1.66}, "agreement": "The slab's 4 methods with dispersion span 0.46 eV, or 38% of r²SCAN+rVV10's value.", "zero_point_term_to_add_eV": {"r²SCAN+rVV10": -0.11}}, {"quantity": "reaction energy", "definition": "The energy of the products apart less that of the surface before the step. It's negative where the step releases energy. The surface after was relaxed from this path's end, and may not be in its lowest form.", "eV": {"r²SCAN+rVV10": 3.3, "CCSD(T) on a cluster": 3.35, "HSE06-D3(BJ)": 3.35, "rev-vdW-DF2": 3.08, "RPBE": 2.9, "ωB97M-V": 3.38}, "agreement": "The slab's 4 methods with dispersion agree on the sign, and span 0.30 eV, or 9% of r²SCAN+rVV10's value. RPBE, without dispersion, has the same sign as r²SCAN+rVV10.", "zero_point_term_to_add_eV": {"r²SCAN+rVV10": -0.29}}, {"quantity": "reaction energy before anything leaves", "definition": "The energy of the path's end less that of the surface before the step.", "eV": {"r²SCAN+rVV10": 3.23, "CCSD(T) on a cluster": 3.27, "HSE06-D3(BJ)": 3.26, "rev-vdW-DF2": 3.01, "RPBE": 2.93, "ωB97M-V": 3.3}, "agreement": "The slab's 4 methods with dispersion agree on the sign, and span 0.29 eV, or 9% of r²SCAN+rVV10's value. RPBE, without dispersion, has the same sign as r²SCAN+rVV10.", "zero_point_term_to_add_eV": {"r²SCAN+rVV10": -0.22}}, {"quantity": "desorption energy of what leaves", "definition": "The energy of the products apart less that of the path's end. It includes the surface's relaxation afterwards, and no barrier to it was searched for.", "eV": {"r²SCAN+rVV10": 0.06, "CCSD(T) on a cluster": 0.08, "HSE06-D3(BJ)": 0.09, "rev-vdW-DF2": 0.07, "RPBE": -0.03, "ωB97M-V": 0.08}, "agreement": "The slab's 4 methods with dispersion agree on the sign, and span 0.03 eV.", "zero_point_term_to_add_eV": {"r²SCAN+rVV10": -0.07}}], "rate_constants": {"about": "log₁₀ of rates in s⁻¹ over one saddle at one site, by harmonic transition-state theory. Each takes its method's energies, and r²SCAN+rVV10's quantum vibrations of the atoms that the zero-point terms cover, with those under 50 cm⁻¹ raised to that. The spread is that of the methods with dispersion. It isn't the whole error, since tunnelling, other paths, anharmonic motion and the other atoms' entropy are left out. None is given where a barrier is too low for the theory, or from a molecule that the method binds by under 3kT. They haven't been checked against measurements, and aren't rates of growth or etching.", "tables": [{"of": "From the surface before the step over saddle 1.", "rates": [{"celsius": 1100, "log10_per_second": {"r²SCAN+rVV10": -0.9, "HSE06-D3(BJ)": -1.7, "rev-vdW-DF2": -0.6, "RPBE": -0.7, "ωB97M-V": -2.8}, "spread_in_decades": 2.2}, {"celsius": 1350, "log10_per_second": {"r²SCAN+rVV10": 1.6, "HSE06-D3(BJ)": 0.9, "rev-vdW-DF2": 1.8, "RPBE": 1.7, "ωB97M-V": 0.0}, "spread_in_decades": 1.8}, {"celsius": 1600, "log10_per_second": {"r²SCAN+rVV10": 3.4, "HSE06-D3(BJ)": 2.8, "rev-vdW-DF2": 3.6, "RPBE": 3.5, "ωB97M-V": 2.0}, "spread_in_decades": 1.6}]}]}, "notes": ["CCSD(T) on a cluster gave no energy for saddle 1 and saddle 2. A closed shell or a doublet on the cluster can't stand for the slab's spin."], "states": {"about": "All of these are r²SCAN+rVV10's, unless a key names another method. An atom's number is its place in the cell, and a bonded neighbour is any atom within about 1.3 times the sum of the covalent radii, which at a saddle can be a mere contact. Energies count from the surface before the step, with any arriving gas far away. An imaginary wavenumber is from DFT's curvature along a direction that the optimiser's model gave, so its size is a lower limit. Stiff vibrations are the harmonic ones above 1300 cm⁻¹, of the atoms around the reacting bonds alone. Atoms' moments are Hirshfeld's. A slab's gap and edges are those of the whole thin slab at its k-points, surface states and underside included, so they aren't the material's own. Those points omit Γ, so they can overstate even the slab's gap, and serve only to compare states. Where a molecule has no bound empty level, its LUMO is a state of its box. The dipole is the whole cell's, and is positive where its positive end is on top.", "in_order": [{"state": "the surface before the step", "is": "a minimum", "energy_eV": 0.0, "lengths_Å": {"H235–H231": 3.31, "C232–C2": 2.98, "C232–H235": 1.09, "C2–H231": 1.1}, "stiff_vibrations_per_cm": [1448, 1457, 2131, 2999, 3013, 3096, 3137], "bonded_neighbours_Å": {"C2": "H231 1.10, Si18 1.87, Si19 1.87, Si22 1.87", "H231": "C2 1.10", "C232": "H235 1.09, H233 1.09, H234 1.10, Si19 1.89", "H235": "C232 1.09"}, "bader_charges_e": {"C2": -2.19, "H231": 0.0, "C232": -0.72, "H235": 0.0}, "gap_eV": {"r²SCAN+rVV10": 3.29, "HSE06-D3(BJ)": 3.89}, "band_edges_from_the_vacuum_eV": {"r²SCAN+rVV10": {"highest_filled": -4.52, "lowest_empty": -1.23}, "HSE06-D3(BJ)": {"highest_filled": -4.92, "lowest_empty": -1.03}}, "dipole_e_Å": 2.52}, {"state": "the path's start", "is": "a minimum", "energy_eV": 0.0, "lengths_Å": {"H235–H231": 2.74, "C232–C2": 2.97, "C232–H235": 1.1, "C2–H231": 1.1}}, {"state": "saddle 1", "is": "a saddle", "energy_eV": 4.43, "lengths_Å": {"H235–H231": 0.82, "C232–C2": 3.0, "C232–H235": 1.95, "C2–H231": 1.85}, "angles_deg": {"C232–H235–H231": 122, "C2–H231–H235": 129, "H235–C232–C2": 54, "H231–C2–C232": 56}, "imaginary_wavenumber_per_cm": 942, "stiff_vibrations_per_cm": [1378, 2130, 2898, 3108, 3201], "bonded_neighbours_Å": {"C2": "Si18 1.84, Si22 1.85, Si19 1.85", "H231": "H235 0.82", "C232": "H233 1.08, H234 1.09, Si19 1.86", "H235": "H231 0.82"}, "bader_charges_e": {"C2": -2.3, "H231": 0.02, "C232": -0.8, "H235": -0.02}, "moments_muB": {"cell": 0.0, "C232": 0.56, "C2": -0.46}, "gap_eV": {"r²SCAN+rVV10": 1.59, "HSE06-D3(BJ)": 2.25}, "dipole_e_Å": 2.42}, {"state": "intermediate 1", "is": "a minimum", "energy_eV": 4.04, "lengths_Å": {"H235–H231": 0.75, "C232–C2": 2.98, "C232–H235": 4.63, "C2–H231": 2.71}}, {"state": "saddle 2", "is": "a saddle", "energy_eV": 4.33, "lengths_Å": {"H235–H231": 0.75, "C232–C2": 2.42, "C232–H235": 4.05, "C2–H231": 2.85}, "angles_deg": {"C232–H235–H231": 30, "C2–H231–H235": 171, "H235–C232–C2": 61, "H231–C2–C232": 81}, "imaginary_wavenumber_per_cm": 308, "stiff_vibrations_per_cm": [1385, 2148, 3106, 3217, 4345], "bonded_neighbours_Å": {"C2": "Si19 1.81, Si18 1.83, Si22 1.86", "H231": "H235 0.75", "C232": "H233 1.08, H234 1.09, Si19 1.83", "H235": "H231 0.75"}, "bader_charges_e": {"C2": -2.31, "H231": 0.02, "C232": -0.77, "H235": -0.03}, "moments_muB": {"cell": 0.0, "C232": 0.44, "C2": -0.36}, "gap_eV": {"r²SCAN+rVV10": 1.67, "HSE06-D3(BJ)": 2.35}, "dipole_e_Å": 2.43}, {"state": "the path's end", "is": "a minimum", "energy_eV": 3.23, "lengths_Å": {"H235–H231": 0.75, "C232–C2": 1.58, "C232–H235": 3.48, "C2–H231": 2.79}, "stiff_vibrations_per_cm": [1442, 2135, 3054, 3164, 4365], "bonded_neighbours_Å": {"C2": "C232 1.58, Si18 1.85, Si22 1.86, Si19 1.86", "H231": "H235 0.75", "C232": "H233 1.08, H234 1.09, C2 1.58, Si19 1.85", "H235": "H231 0.75"}, "bader_charges_e": {"C2": -2.18, "H231": 0.02, "C232": -0.63, "H235": -0.03}, "gap_eV": {"r²SCAN+rVV10": 3.08, "HSE06-D3(BJ)": 3.7}, "dipole_e_Å": 2.41}, {"state": "the surface after the step", "is": "a minimum", "lengths_Å": {"C232–C2": 1.58}, "stiff_vibrations_per_cm": [1442, 2131, 3054, 3164], "bonded_neighbours_Å": {"C2": "C232 1.58, Si18 1.85, Si22 1.85, Si19 1.86", "C232": "H233 1.08, H234 1.09, C2 1.58, Si19 1.86"}, "bader_charges_e": {"C2": -2.18, "C232": -0.62}, "gap_eV": {"r²SCAN+rVV10": 3.06, "HSE06-D3(BJ)": 3.67}, "band_edges_from_the_vacuum_eV": {"r²SCAN+rVV10": {"highest_filled": -4.38, "lowest_empty": -1.32}, "HSE06-D3(BJ)": {"highest_filled": -4.79, "lowest_empty": -1.11}}, "dipole_e_Å": 2.43}, {"state": "the leaving gas", "is": "a molecule of H₂", "lengths_Å": {"H235–H231": 0.74}, "stiff_vibrations_per_cm": [4429], "bonded_neighbours_Å": {"H231": "H235 0.74", "H235": "H231 0.74"}, "bader_charges_e": {"H231": 0.0, "H235": 0.0}, "homo_lumo_gap_eV": {"r²SCAN+rVV10": 10.91, "HSE06-D3(BJ)": 11.49}}]}, "structures": {"about": "Positions in Å of the reacting groups and the atoms that hold them, with the vacuum along +z. The slab is periodic in its plane, so two bonded atoms may be printed a cell apart. The minima and saddles are r²SCAN+rVV10's.", "the path's start": "C2 4.60 9.75 13.12; Si18 3.07 8.88 12.51; Si19 6.15 8.86 12.57; Si22 4.61 11.52 12.52; H231 4.58 9.77 14.22; C232 6.14 7.25 13.57; H233 5.23 6.66 13.48; H234 7.00 6.60 13.41; H235 6.20 7.59 14.61", "saddle 1": "C2 4.61 9.75 13.00; Si18 3.07 8.87 12.52; Si19 6.17 8.85 12.55; Si22 4.61 11.53 12.53; H231 4.96 9.03 14.66; C232 6.18 7.23 13.47; H233 5.33 6.56 13.55; H234 7.10 6.84 13.90; H235 5.40 8.36 14.85", "saddle 2": "C2 4.59 9.72 13.00; Si18 3.05 8.87 12.50; Si19 6.15 8.94 12.49; Si22 4.61 11.53 12.59; H231 4.84 10.45 15.75; C232 5.73 7.75 13.83; H233 4.87 7.09 13.86; H234 6.26 7.84 14.77; H235 4.90 10.74 16.43", "the path's end": "C2 4.58 9.71 13.13; Si18 3.05 8.90 12.46; Si19 6.17 9.00 12.49; Si22 4.62 11.49 12.62; H231 4.06 10.59 15.73; C232 5.26 8.62 14.05; H233 4.62 7.76 14.26; H234 5.79 8.95 14.94; H235 3.98 10.81 16.44"}, "run_times": ["relaxations with the learned potential PET-MAD and D3(BJ) (235 atoms): 72 s on 8 vCPUs (Intel Xeon).", "search for the step's paths with the learned potential PET-MAD and D3(BJ) (235 atoms): 4,650 s on 16 vCPUs (AMD EPYC).", "r²SCAN+rVV10 relaxation in our DFT code, with the learned potential PET-MAD choosing the steps, 2 runs (233 to 235 atoms): 65 to 117 s each on 16 vCPUs (AMD EPYC, Intel Xeon).", "r²SCAN+rVV10 single point in our DFT code, with a search for lower electronic states, 8 runs (233 to 235 atoms): 153 to 816 s each on 16 vCPUs (AMD EPYC, Intel Xeon).", "r²SCAN+rVV10 search for saddles and their ends in our DFT code, with the learned potential PET-MAD choosing the steps (235 atoms): 8,539 s on 16 vCPUs (Intel Xeon).", "r²SCAN+rVV10 relaxation of a molecule in our DFT code, with the learned potential PET-MAD choosing the steps (2 atoms): 79 s on 8 vCPUs (Intel Xeon).", "r²SCAN+rVV10 single point of a molecule in our DFT code, with a search for lower electronic states (2 atoms): 159 s on 8 vCPUs (Intel Xeon).", "rev-vdW-DF2 single point of a molecule in our DFT code, with a search for lower electronic states (2 atoms): 22 s on 8 vCPUs (Intel Xeon).", "RPBE single point of a molecule in our DFT code, with a search for lower electronic states (2 atoms): 10 s on 8 vCPUs (Intel Xeon).", "HSE06-D3(BJ) single point of a molecule in our DFT code, with a search for lower electronic states (2 atoms): 17 s on 8 vCPUs (Intel Xeon).", "ωB97M-V single point of a molecule in our DFT code, with a search for lower electronic states (2 atoms): 63 s on 8 vCPUs (Intel Xeon).", "rev-vdW-DF2 single point in our DFT code, with a search for lower electronic states (235 atoms): 115 s on 16 vCPUs (AMD EPYC).", "RPBE single point in our DFT code, with a search for lower electronic states (235 atoms): 189 s on 16 vCPUs (Intel Xeon).", "HSE06-D3(BJ) single point in our DFT code, with a search for lower electronic states (235 atoms): 2,236 s on 16 vCPUs (Intel Xeon).", "a run of our DFT code that needed more memory, 2 runs (233 to 235 atoms): 1,767 to 3,398 s each on 16 vCPUs (Intel Xeon).", "ωB97M-V single point in our DFT code, with a search for lower electronic states (235 atoms): 1,736 s on 32 vCPUs (AMD EPYC).", "rev-vdW-DF2 single points on 4 structures in our DFT code, with a search for lower electronic states (235 atoms): 1,229 s on 16 vCPUs (Intel Xeon).", "RPBE single points on 4 structures in our DFT code, with a search for lower electronic states (235 atoms): 1,176 s on 16 vCPUs (Intel Xeon).", "HSE06-D3(BJ) single points on 4 structures in our DFT code, with a search for lower electronic states (235 atoms): 3,834 s on 16 vCPUs (AMD EPYC).", "ωB97M-V single points on 4 structures in our DFT code, with a search for lower electronic states (235 atoms): 14,901 s on 32 vCPUs (Intel Xeon).", "r²SCAN+rVV10 force constants by finite differences in our DFT code, 5 runs (233 to 235 atoms): 1,145 to 4,518 s each on 16 vCPUs (AMD EPYC, Intel Xeon).", "r²SCAN+rVV10 force constants by finite differences in our DFT code (2 atoms): 47 s on 8 vCPUs (Intel Xeon).", "single points of a molecule or a capped cluster in HSE06-D3(BJ), ωB97M-V, r²SCAN+rVV10, in a triple-zeta basis, in our DFT code, 4 runs (2 to 17 atoms): 11 to 28 s each on 8 vCPUs (Intel Xeon).", "CCSD(T) of a molecule or a capped cluster in a triple-zeta basis, with MP2 in a quadruple-zeta one, in our DFT code, 4 runs (2 to 17 atoms): 11 to 331 s each on 8 vCPUs (Intel Xeon)."]}